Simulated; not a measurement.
{"formula": "PdGaTeO6", "space_group": "C2/c", "property": "effective masses", "method": {"name": "r²SCAN without spin–orbit coupling or phonons, as the bare bands' conductivity masses, averaged over each edge's carriers at 300 K", "program": "The DFT code and BoltzTraP2 26.3.1", "known_error": "We have no test on magnets, whose masses depend strongly on the functional."}, "notes": ["A carrier's mass is the harmonic mean over directions.", "The distance to the next band is the least at one k-point, among the states within 0.1 eV of the edge.", "A density-of-states mass is that of one band with both spins which would hold as many carriers.", "Spin–orbit coupling on its heavy atoms can change the masses markedly.", "The moments are held in their order, which a real crystal may have lost at 300 K. Another order, even of nearly the same energy, can halve or double a heavy mass.", "Coordinates of k are in the reciprocal axes of the conventional cell.", "The remaining notes are on the crystal's structure and ground state.", "r²SCAN can choose the wrong magnetic order, or give one to a crystal that really has none."], "caution": "Some of these results are doubtful; see the notes after them.", "values": {"electron_mass_mₑ": 1.1, "electron_masses_by_direction_mₑ": {"at 21° from [101]": 0.52, "at 9° from [10−1]": 2.0, "along b": 2.9}, "electron_density_of_states_mass_mₑ": 1.7, "effective_density_of_conduction_states_at_300_K_per_cm3": 5.6e+19, "conduction_bottom_at": "near k = (0.36, 0, 0.31)", "distance_to_the_next_conduction_band_of_its_spin_eV": 0.51, "distance_to_the_conduction_bottom_of_the_other_spin_eV": 0.21, "hole_mass_mₑ": 1.7, "hole_masses_by_direction_mₑ": {"at 14° from the normal to the ab plane": 1.3, "along b": 1.9, "at 14° from a": 2.1}, "hole_density_of_states_mass_mₑ": 2.1, "effective_density_of_valence_states_at_300_K_per_cm3": 7.9e+19, "valence_top_at": "zone-boundary point k = (0, 1, 0)", "distance_to_the_next_valence_band_of_its_spin_eV": 0.29, "distance_to_the_valence_top_of_the_other_spin_eV": 0.38}, "structure": {"cell": {"a": 5.066, "b": 8.827, "c": 8.839, "beta": 91.9}, "sites": [["Pd", "4a", 0, 0, 0], ["Ga", "4e", 0, 0.3452, 0.25], ["Te", "4e", 0, 0.6792, 0.25], ["O", "8f", 0.1503, 0.4872, 0.8695], ["O", "8f", 0.1743, 0.1639, 0.8715], ["O", "8f", 0.189, 0.1888, 0.3639]], "relaxed_in": "r²SCAN", "starting_structure": "a calculated one from the Alexandria database"}, "ground_state": {"method": "r²SCAN", "program": "dft", "energy_above_hull_meV_per_atom": 85, "magnetic_order": "ferromagnetic", "kind_of_order_is_decided_in_this_method": false}, "notes_on_the_results": {"notes": ["HSE06 puts the conduction bottom at zone-boundary point k = (0, 1, 0), so the electrons' masses may differ from these.", "HSE06 puts the valence top near k = (0.39, 0, 0.27), so the holes' masses may differ from these.", "The gap of these bands, 0.39 eV, is well under HSE06's, 1.62, but HSE06 can overstate the gaps of such compounds, so either may be the nearer.", "The real crystal may be a metal, without these band edges.", "The remaining notes are on the crystal's structure and ground state.", "The crystal's relaxation began in space group P-31c with 18 atoms in the primitive cell, and didn't keep that symmetry.", "The magnetic order is undecided, since the lowest states are too close to rank with confidence.", "The gap depends on the order: in r²SCAN and on the same k-points, another state, with opposed spins and no net moment, has a gap that is 0.27 eV wider.", "Without a U, the gap in r²SCAN of a compound with moments on an open d shell can be several times too narrow."]}, "run_times": {"this_property": ["r²SCAN single point with band energies, 6 runs (18 atoms, 180 k-points, spin-polarised): from 28 s (bands at 1 k-point) to 93 s (bands at 320 k-points) on 16 vCPUs, summing to 6.3 min.", "BoltzTraP2, band interpolation and Boltzmann transport (18 atoms, 7 bands, 583 irreducible k-points): 8 s on 4 vCPUs (AMD EPYC).", "Together these used 1.7 vCPU-hours."]}}